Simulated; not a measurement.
{"formula": "Cu2MgSiSeS3", "space_group": "Cm", "property": "electric field gradients and quadrupole couplings", "method": {"name": "r²SCAN", "program": "dft", "known_error": "In our tests on 74 crystals, 83 quadrupole couplings of various elements lay typically 10% from the measured ones, and within 25% four times in five, though small ones can be far off."}, "notes": ["The gradients are for atoms at rest. Vzz is the tensor's principal value of largest size. A coupling is the size of eQVzz/h, for the isotope's tabulated quadrupole moment Q (Stone, IAEA, INDC(NDS)-0833, 2021). A site's number counts its element's sites in the structure's order.", "The remaining notes are on the crystal's structure and ground state.", "r²SCAN puts Cu's and Ag's filled d levels too high, so such a compound's gap is typically 0.6 to 1.1 eV too narrow, and can close."], "values": {"sites": {"Cu": {"Vzz_1e21_V_per_m2": 1.47, "asymmetry": 0.49, "Vzz_axis": "at 57° to its shortest bond (to S)", "isotope": "63Cu", "quadrupole_coupling_size_MHz": 7.82, "highest_NQR_line_MHz": 4.06}, "Mg": {"Vzz_1e21_V_per_m2": 1.31, "asymmetry": 0.21, "isotope": "25Mg", "quadrupole_coupling_size_MHz": 6.28, "highest_NQR_line_MHz": 1.87}, "Si": {"Vzz_1e21_V_per_m2": 0.111, "asymmetry": 0.42}, "Se": {"Vzz_1e21_V_per_m2": 24.8, "asymmetry": 0.05}, "S1": {"Vzz_1e21_V_per_m2": 10.2, "asymmetry": 0.03, "isotope": "33S", "quadrupole_coupling_size_MHz": 17.2, "highest_NQR_line_MHz": 8.58}, "S2": {"Vzz_1e21_V_per_m2": 10.2, "asymmetry": 0.27, "isotope": "33S", "quadrupole_coupling_size_MHz": 17.2, "highest_NQR_line_MHz": 8.69}}}, "structure": {"cell": {"a": 7.73, "b": 7.721, "c": 6.441, "beta": 126.3}, "sites": [["Cu", "4b", 0, 0.236, 0], ["Mg", "2a", 0.4919, 0, 0.4728], ["Si", "2a", 0.9838, 0, 0.4828], ["Se", "2a", 0.3495, 0, 0.7463], ["S", "2a", 0.8866, 0, 0.7335], ["S", "4b", 0.364, 0.2769, 0.2341]], "relaxed_in": "r²SCAN", "starting_structure": "a calculated one from the Open Quantum Materials Database"}, "ground_state": {"method": "r²SCAN", "program": "dft", "energy_above_hull_meV_per_atom": 15, "magnetic_order": "none"}, "notes_on_the_results": {"notes": ["By Löwdin's projections, Cu's d orbitals hold 9.83 electrons, and dxy + dx²−y² − (dxz + dyz)/2 − dz² is 0.00, with z along the axis of Vzz. These counts move charge from anions to cations, so they compare only between sites with like neighbours, and to about 0.03 electron. A positive imbalance makes Vzz more positive, but uneven p orbitals, which aren't counted, often outweigh it."]}, "run_times": {"this_property": ["r²SCAN single point with electric field gradients (8 atoms, 245 k-points): 23 s on 4 vCPUs (Intel Xeon).", "r²SCAN single point (8 atoms, 245 k-points): 16 s on 4 vCPUs (AMD EPYC).", "Together these used 2.6 vCPU-minutes."]}}